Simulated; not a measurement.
{"formula": "Ca6Au3N", "space_group": "P2_1/c", "property": "orbital make-up of the electronic states", "method": {"name": "r²SCAN, with Löwdin's projections of the states", "program": "our DFT code", "known_error": "In our tests on 61 crystals, our DFT code and VASP agreed within 0.05 eV on a centre and 1 point on a share nine times in ten, but another choice of orbitals often changes a share by 10 to 60% of itself, and typically moves a centre by 0.1 eV, or by 0.3 for an early metal's d and 0.7 for a metal's p."}, "notes": ["Our DFT code projects the states on free atoms' orbitals, made orthogonal by Löwdin's method, and our own script averages over energy, so counts and shares are approximate.", "A shell's centre is the mean energy of the middle 80% of its filled states, over all its element's atoms, and its marks are the means around their 10% and 90% points. Its count includes its share of the bonds, so a formally empty shell has one too.", "What a shell has below the lowest energy that is counted, as in the 2s bands of N, O and F, is left out, so its count can be short.", "Energies are from the Fermi level, and states are counted down to −12 eV. A shell may have gaps between its marks, so its centre is a mean and needn't be a level. Weight in a distant band can pull a mark far out, and the centre too.", "Densities of states are of both spins, and are converged to about 5%, except beside narrow peaks and in dips. Those at the Fermi level are averaged over about 0.1 eV, so beside a steep edge they take in its tail.", "The empty d shell of Ca is projected on for the shares, and not for the counts.", "The d shell of Ca is wide enough to take in part of the neighbours' states, so its weight at the Fermi level can be too high.", "These states are calculated without spin–orbit coupling, which would split Au 5d."], "caution": "Some of these results are doubtful; see the notes after them.", "structure": {"cell": {"a": 6.882, "b": 7.539, "c": 11.838, "beta": 122.61}, "sites": [["Ca", "4e", 0.1538, 0.1642, 0.4472], ["Ca", "4e", 0.2854, 0.7131, 0.438], ["Ca", "4e", 0.3992, 0.0381, 0.2723], ["Au", "2a", 0, 0, 0], ["Au", "4e", 0.2023, 0.095, 0.7431], ["N", "2d", 0.5, 0, 0.5]], "relaxed_in": "r²SCAN", "starting_structure": "a calculated one from the Alexandria database"}, "values": {"filled_shells": {"Au 5d": {"electrons_per_atom": 9.9, "centre_eV": -4.71, "lower_mark_eV": -5.0, "upper_mark_eV": -4.4}, "N 2p": {"electrons_per_atom": 4.9, "centre_eV": -2.47, "lower_mark_eV": -2.7, "upper_mark_eV": -1.6}}, "states_at_the_fermi_level_per_eV_per_atom": 0.38, "mean_states_per_eV_per_atom_in_ranges_from_the_fermi_level": {"−1.5 to 0 eV": 0.4, "−0.3 to 0 eV": 0.52, "0 to 0.3 eV": 0.39, "0 to 1.5 eV": 0.56}, "shares_at_the_fermi_level_percent": {"Ca 3d": 49, "N 2p": 3, "Au 5d": 1, "the rest": 47}, "states_at_the_fermi_level_per_eV_per_atom_of_its_element": {"Ca 3d": 0.31, "Au 5d": 0.019, "N 2p": 0.13}}, "ground_state": {"method": "r²SCAN", "program": "our DFT code", "energy_above_hull_meV_per_atom": 49, "magnetic_order": "none"}, "notes_on_the_results": {"notes": ["Within 1.5 eV of the Fermi level the density of states, per eV and atom and averaged over about 0.1 eV, is highest (0.80) at +0.95 eV. Within 1.5 eV of the Fermi level it is lowest (0.11) at the lower end of that range.", "The rest of the states lies in shells that aren't named, such as most elements' outer s, or in no orbital, as between the atoms. At the Fermi level it is so large that the named shells are a poor description. Most metals' empty p shells aren't projected on, so their neighbours' counts and shares take in part of that weight."]}, "run_times": {"this_property": ["Our DFT code, r²SCAN single point with density of states, 2 runs (20 atoms, 100 k-points, 630-point k-mesh for the density of states): 89 to 99 s each on 16 vCPUs (AMD EPYC).", "Of these, the runs added for the analysis of the shells (methods run: r²SCAN) used 24 vCPU-minutes.", "Of these, the runs added for the analysis of the Fermi level (methods run: r²SCAN) used 26 vCPU-minutes.", "A calculation may also rest on runs that weren't added for it."]}}